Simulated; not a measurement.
{"formula": "Rb2BiInTe4", "space_group": "I-42m", "property": "electric field gradients and quadrupole couplings", "method": {"name": "r²SCAN+rVV10", "program": "dft", "known_error": "In our tests on 74 crystals, 83 quadrupole couplings of various elements lay typically 10% from the measured ones, and within 25% four times in five, though small ones can be far off."}, "notes": ["The gradients are for atoms at rest. Vzz is the tensor's principal value of largest size. A coupling is the size of eQVzz/h, for the isotope's tabulated quadrupole moment Q (Stone, IAEA, INDC(NDS)-0833, 2021, and for Bi arXiv:2503.19488). The gradients are calculated with harder PAW data than usual, which can change the gradients at elements other than Bi by about a tenth.", "Spin–orbit coupling is left out, which can move the gradients at and beside Bi, In and Te. In our tests it moved some heavy elements' by next to nothing, and Bi's in Bi₂Se₃ by over half.", "The remaining notes are on the crystal's structure and ground state.", "Without spin–orbit coupling, the gap in r²SCAN+rVV10 of a compound of Pb, Bi or Po can be far wider than the real one, as it is in PbTe and Bi₂Te₃.", "With spin–orbit coupling a gap in r²SCAN+rVV10 is usually too narrow, so it needn't be nearer the real one than the gap without."], "values": {"sites": {"Rb": {"Vzz_1e21_V_per_m2": 3.42, "asymmetry": 0.48, "isotope": "87Rb", "quadrupole_coupling_size_MHz": 11.1, "highest_NQR_line_MHz": 5.74}, "Bi": {"Vzz_1e21_V_per_m2": 0.46, "asymmetry": 0.0, "Vzz_axis": "along c", "isotope": "209Bi", "quadrupole_coupling_size_MHz": 4.73, "highest_NQR_line_MHz": 0.789}, "In": {"Vzz_1e21_V_per_m2": -2.31, "asymmetry": 0.0, "isotope": "115In", "quadrupole_coupling_size_MHz": 43.2, "highest_NQR_line_MHz": 7.2}, "Te": {"Vzz_1e21_V_per_m2": -37.1, "asymmetry": 0.1}}}, "structure": {"cell": {"a": 8.82, "c": 7.652}, "sites": [["Rb", "4c", 0, 0.5, 0], ["Bi", "2a", 0, 0, 0], ["In", "2b", 0, 0, 0.5], ["Te", "8i", 0.1787, 0.1787, 0.2698]], "relaxed_in": "r²SCAN+rVV10", "starting_structure": "a calculated one from the Alexandria database"}, "ground_state": {"method": "r²SCAN+rVV10", "program": "dft", "energy_above_hull_meV_per_atom": 51, "magnetic_order": "none"}, "notes_on_the_results": {"notes": ["By Löwdin's projections, Bi's p orbital along the axis of Vzz holds 0.82 electrons, and the two across it 0.87 each on average. These counts move charge from anions to cations, so they compare only between sites with like neighbours, and to about 0.03 electron. In our tests an imbalance of under 0.2 electron followed the gradient poorly."]}, "run_times": {"this_property": ["r²SCAN+rVV10 single point with electric field gradients (8 atoms, 5×5×5 k-mesh, 800 eV cutoff): 54 s on 4 vCPUs (Intel Xeon).", "r²SCAN+rVV10 single point (8 atoms, 5×5×5 k-mesh): 35 s on 4 vCPUs (Intel Xeon).", "Together these used 5.9 vCPU-minutes."]}}